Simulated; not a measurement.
{"material": "amorphous In₂O₃ on 4H-SiC", "family": "amorphous insulators on GaN and silicon carbide", "design": {"channel": "4H-SiC", "host": "In", "guest": null, "share": 0.4, "nitrogen": 0}, "what": "one periodic stack of amorphous In₂O₃ and 4H-SiC(0001), with two interfaces", "formula": "In44C120H24O78Si120", "method": "Quenched from the melt with the learned potential PET-MAD, and partly relaxed in r²SCAN with the channel's inner planes held. The barriers use this stack's line-up, HSE06 edges for the channel, and dielectric-dependent PBE0 edges for the vibrating glass. The channel is two mirrored halves, whose backs are capped with hydrogen and face each other across a gap.", "check_against_measurements": {"summary": "Barriers for holes were compared with 18 photoemission values from three groups, mostly of simple oxides on GaN. A change of insulator within one group's values was 0.63 eV off, against 1.03 eV for predicting no change, but among the metal oxides alone it was hardly better than predicting no change. Barriers for electrons failed the same check (1.6 eV off, no better than no change), and oxynitrides, the interface's own dipole and the other properties are unchecked.", "properties": {"barrier for holes": {"bar": "missed, with an error in a change of 0.63 eV, where 0.5 was allowed and predicting no change gives 1.03", "least_change_taken_as_resolved": "0.65 eV"}}, "failed": {"barrier for electrons": "an error in a change of 1.63 eV, against a bar of 0.50 and 1.60 for predicting no change"}}, "caveats": ["The hybrid's gaps of these glasses can miss those of real films by about 2 eV either way. Silica's is 9.9 eV against a measured 8.9 (Afanas'ev and Stesmans, 2000), and MgO's barriers on GaN are 2.3 eV for holes and 0.1 for electrons, against a measured 1.2 and 2.8 (Supardan and colleagues, 2019)."], "caution": "Some of these results are doubtful; see the notes after them.", "quench_ps": 13.8, "barriers_ev": {"electrons": -2.928, "holes": 2.144}, "r2scan_gap_at_one_k_point_ev": 0.439, "largest_force_left_ev_angstrom": 0.019, "structure_from_learned_potential": {"lattice_angstrom": [[9.228, 5.328, 0.0], [-9.228, 5.328, 0.0], [0.0, 0.0, 46.651]], "sites_fractional": [["Si", 0.0002, 0.5043, 0.5869], ["Si", 0.1677, 0.834, 0.5864], ["Si", 0.0006, 0.0012, 0.5886], ["Si", 0.1679, 0.338, 0.589], ["Si", 0.3332, 0.668, 0.5876], ["Si", 0.3356, 0.1688, 0.5872], ["Si", 0.4973, 0.4991, 0.5873], ["Si", 0.665, 0.8333, 0.588], ["Si", 0.5021, 0.0021, 0.5887], ["Si", 0.668, 0.3366, 0.5879], ["Si", 0.8323, 0.6698, 0.5881], ["Si", 0.8333, 0.169, 0.589], ["C", 0.1676, 0.6679, 0.5733], ["C", 0.3354, 0.0014, 0.5741], ["C", 0.1667, 0.169, 0.5751], ["C", 0.3323, 0.5015, 0.5739], ["C", 0.4996, 0.8352, 0.5742], ["C", 0.5006, 0.3344, 0.5735], ["C", 0.6655, 0.6668, 0.5741], ["C", 0.8345, 0.0022, 0.575], ["C", 0.6675, 0.1678, 0.5747], ["C", 0.8339, 0.5039, 0.5739], ["C", 0.0005, 0.8356, 0.5741], ["C", 0.9999, 0.335, 0.5748], ["Si", 0.1669, 0.6668, 0.5333], ["Si", 0.3341, 0.0002, 0.5337], ["Si", 0.1663, 0.1671, 0.5342], ["Si", 0.3329, 0.5002, 0.5337], ["Si", 0.4998, 0.8337, 0.5339], ["Si", 0.5002, 0.3335, 0.5336], ["Si", 0.6664, 0.6665, 0.5338], ["Si", 0.8336, 0.0006, 0.5342], ["Si", 0.6667, 0.1665, 0.5341], ["Si", 0.8333, 0.5008, 0.5337], ["Si", 0.9998, 0.8337, 0.5337], ["Si", 0.9999, 0.3333, 0.5341], ["C", 0.1667, 0.5, 0.5201], ["C", 0.3333, 0.8333, 0.5201], ["C", 0.1667, 1.0, 0.5201], ["C", 0.3333, 0.3333, 0.5201], ["C", 0.5, 0.6667, 0.5201], ["C", 0.5, 0.1667, 0.5201], ["C", 0.6667, 0.5, 0.5201], ["C", 0.8333, 0.8333, 0.5201], ["C", 0.6667, 1.0, 0.5201], ["C", 0.8333, 0.3333, 0.5201], ["C", 0.0, 0.6667, 0.5201], ["C", 0.0, 0.1667, 0.5201], ["Si", 0.1667, 0.5, 0.4795], ["Si", 0.3333, 0.8333, 0.4795], ["Si", 0.1667, 1.0, 0.4795], ["Si", 0.3333, 0.3333, 0.4795], ["Si", 0.5, 0.6667, 0.4795], ["Si", 0.5, 0.1667, 0.4795], ["Si", 0.6667, 0.5, 0.4795], ["Si", 0.8333, 0.8333, 0.4795], ["Si", 0.6667, 1.0, 0.4795], ["Si", 0.8333, 0.3333, 0.4795], ["Si", 0.0, 0.6667, 0.4795], ["Si", 0.0, 0.1667, 0.4795], ["C", 0.1667, 0.6667, 0.466], ["C", 0.3333, 0.0, 0.466], ["C", 0.1667, 0.1667, 0.466], ["C", 0.3333, 0.5, 0.466], ["C", 0.5, 0.8333, 0.466], ["C", 0.5, 0.3333, 0.466], ["C", 0.6667, 0.6667, 0.466], ["C", 0.8333, 0.0, 0.466], ["C", 0.6667, 0.1667, 0.466], ["C", 0.8333, 0.5, 0.466], ["C", 0.0, 0.8333, 0.466], ["C", 0.0, 0.3333, 0.466], ["Si", 0.1667, 0.6667, 0.4255], ["Si", 0.3333, 0.0, 0.4255], ["Si", 0.1667, 0.1667, 0.4255], ["Si", 0.3333, 0.5, 0.4255], ["Si", 0.5, 0.8333, 0.4255], ["Si", 0.5, 0.3333, 0.4255], ["Si", 0.6667, 0.6667, 0.4255], ["Si", 0.8333, 0.0, 0.4255], ["Si", 0.6667, 0.1667, 0.4255], ["Si", 0.8333, 0.5, 0.4255], ["Si", 0.0, 0.8333, 0.4255], ["Si", 0.0, 0.3333, 0.4255], ["C", 1.0, 0.5, 0.4121], ["C", 0.1667, 0.8333, 0.4121], ["C", 0.0, 0.0, 0.4121], ["C", 0.1667, 0.3333, 0.4121], ["C", 0.3333, 0.6667, 0.4121], ["C", 0.3333, 0.1667, 0.4121], ["C", 0.5, 0.5, 0.4121], ["C", 0.6667, 0.8333, 0.4121], ["C", 0.5, 1.0, 0.4121], ["C", 0.6667, 0.3333, 0.4121], ["C", 0.8333, 0.6667, 0.4121], ["C", 0.8333, 0.1667, 0.4121], ["Si", 1.0, 0.5, 0.3715], ["Si", 0.1667, 0.8333, 0.3715], ["Si", 0.0, 0.0, 0.3715], ["Si", 0.1667, 0.3333, 0.3715], ["Si", 0.3333, 0.6667, 0.3715], ["Si", 0.3333, 0.1667, 0.3715], ["Si", 0.5, 0.5, 0.3715], ["Si", 0.6667, 0.8333, 0.3715], ["Si", 0.5, 1.0, 0.3715], ["Si", 0.6667, 0.3333, 0.3715], ["Si", 0.8333, 0.6667, 0.3715], ["Si", 0.8333, 0.1667, 0.3715], ["C", 0.1667, 0.6667, 0.358], ["C", 0.3333, 0.0, 0.358], ["C", 0.1667, 0.1667, 0.358], ["C", 0.3333, 0.5, 0.358], ["C", 0.5, 0.8333, 0.358], ["C", 0.5, 0.3333, 0.358], ["C", 0.6667, 0.6667, 0.358], ["C", 0.8333, 0.0, 0.358], ["C", 0.6667, 0.1667, 0.358], ["C", 0.8333, 0.5, 0.358], ["C", 0.0, 0.8333, 0.358], ["C", 0.0, 0.3333, 0.358], ["H", 0.1667, 0.6667, 0.3351], ["H", 0.3333, 0.0, 0.3351], ["H", 0.1667, 0.1667, 0.3351], ["H", 0.3333, 0.5, 0.3351], ["H", 0.5, 0.8333, 0.3351], ["H", 0.5, 0.3333, 0.3351], ["H", 0.6667, 0.6667, 0.3351], ["H", 0.8333, 0.0, 0.3351], ["H", 0.6667, 0.1667, 0.3351], ["H", 0.8333, 0.5, 0.3351], ["H", 0.0, 0.8333, 0.3351], ["H", 0.0, 0.3333, 0.3351], ["Si", 0.0025, 0.501, 0.0001], ["Si", 0.1667, 0.837, 0.9987], ["Si", 0.0009, 0.0018, 0.0001], ["Si", 0.1683, 0.3341, 0.0012], ["Si", 0.3345, 0.6682, 0.0005], ["Si", 0.3325, 0.1685, 0.9996], ["Si", 0.5023, 0.5011, 0.9992], ["Si", 0.668, 0.8333, 0.9981], ["Si", 0.4991, 0.002, 0.0005], ["Si", 0.6662, 0.334, 0.9992], ["Si", 0.8377, 0.6702, 0.9991], ["Si", 0.8337, 0.1696, 0.0001], ["C", 0.1679, 0.6693, 0.0131], ["C", 0.3332, 0.0023, 0.0135], ["C", 0.1671, 0.1673, 0.0141], ["C", 0.336, 0.502, 0.0135], ["C", 0.5023, 0.8349, 0.013], ["C", 0.5001, 0.3345, 0.0132], ["C", 0.6687, 0.6679, 0.0125], ["C", 0.8324, 0.0005, 0.0128], ["C", 0.6666, 0.168, 0.0136], ["C", 0.8349, 0.5015, 0.0128], ["C", 0.0009, 0.8354, 0.0135], ["C", 0.0014, 0.3347, 0.0141], ["Si", 0.1667, 0.6673, 0.0536], ["Si", 0.3331, 0.0005, 0.0537], ["Si", 0.1668, 0.1665, 0.0541], ["Si", 0.334, 0.5003, 0.0539], ["Si", 0.5008, 0.8337, 0.0536], ["Si", 0.5, 0.3335, 0.0536], ["Si", 0.6671, 0.6669, 0.0533], ["Si", 0.8328, 0.9997, 0.0534], ["Si", 0.6666, 0.1671, 0.0538], ["Si", 0.8335, 0.5003, 0.0534], ["Si", 0.0002, 0.8336, 0.0537], ["Si", 0.0001, 0.3335, 0.0541], ["C", 0.1667, 0.5, 0.0673], ["C", 0.3333, 0.8333, 0.0673], ["C", 0.1667, 1.0, 0.0673], ["C", 0.3333, 0.3333, 0.0673], ["C", 0.5, 0.6667, 0.0673], ["C", 0.5, 0.1667, 0.0673], ["C", 0.6667, 0.5, 0.0673], ["C", 0.8333, 0.8333, 0.0673], ["C", 0.6667, 1.0, 0.0673], ["C", 0.8333, 0.3333, 0.0673], ["C", 0.0, 0.6667, 0.0673], ["C", 0.0, 0.1667, 0.0673], ["Si", 0.1667, 0.5, 0.1079], ["Si", 0.3333, 0.8333, 0.1079], ["Si", 0.1667, 1.0, 0.1079], ["Si", 0.3333, 0.3333, 0.1079], ["Si", 0.5, 0.6667, 0.1079], ["Si", 0.5, 0.1667, 0.1079], ["Si", 0.6667, 0.5, 0.1079], ["Si", 0.8333, 0.8333, 0.1079], ["Si", 0.6667, 1.0, 0.1079], ["Si", 0.8333, 0.3333, 0.1079], ["Si", 0.0, 0.6667, 0.1079], ["Si", 0.0, 0.1667, 0.1079], ["C", 0.1667, 0.6667, 0.1215], ["C", 0.3333, 0.0, 0.1215], ["C", 0.1667, 0.1667, 0.1215], ["C", 0.3333, 0.5, 0.1215], ["C", 0.5, 0.8333, 0.1215], ["C", 0.5, 0.3333, 0.1215], ["C", 0.6667, 0.6667, 0.1215], ["C", 0.8333, 0.0, 0.1215], ["C", 0.6667, 0.1667, 0.1215], ["C", 0.8333, 0.5, 0.1215], ["C", 0.0, 0.8333, 0.1215], ["C", 0.0, 0.3333, 0.1215], ["Si", 0.1667, 0.6667, 0.1619], ["Si", 0.3333, 0.0, 0.1619], ["Si", 0.1667, 0.1667, 0.1619], ["Si", 0.3333, 0.5, 0.1619], ["Si", 0.5, 0.8333, 0.1619], ["Si", 0.5, 0.3333, 0.1619], ["Si", 0.6667, 0.6667, 0.1619], ["Si", 0.8333, 0.0, 0.1619], ["Si", 0.6667, 0.1667, 0.1619], ["Si", 0.8333, 0.5, 0.1619], ["Si", 0.0, 0.8333, 0.1619], ["Si", 0.0, 0.3333, 0.1619], ["C", 1.0, 0.5, 0.1753], ["C", 0.1667, 0.8333, 0.1753], ["C", 0.0, 0.0, 0.1753], ["C", 0.1667, 0.3333, 0.1753], ["C", 0.3333, 0.6667, 0.1753], ["C", 0.3333, 0.1667, 0.1753], ["C", 0.5, 0.5, 0.1753], ["C", 0.6667, 0.8333, 0.1753], ["C", 0.5, 1.0, 0.1753], ["C", 0.6667, 0.3333, 0.1753], ["C", 0.8333, 0.6667, 0.1753], ["C", 0.8333, 0.1667, 0.1753], ["Si", 1.0, 0.5, 0.2159], ["Si", 0.1667, 0.8333, 0.2159], ["Si", 0.0, 0.0, 0.2159], ["Si", 0.1667, 0.3333, 0.2159], ["Si", 0.3333, 0.6667, 0.2159], ["Si", 0.3333, 0.1667, 0.2159], ["Si", 0.5, 0.5, 0.2159], ["Si", 0.6667, 0.8333, 0.2159], ["Si", 0.5, 1.0, 0.2159], ["Si", 0.6667, 0.3333, 0.2159], ["Si", 0.8333, 0.6667, 0.2159], ["Si", 0.8333, 0.1667, 0.2159], ["C", 0.1667, 0.6667, 0.2294], ["C", 0.3333, 0.0, 0.2294], ["C", 0.1667, 0.1667, 0.2294], ["C", 0.3333, 0.5, 0.2294], ["C", 0.5, 0.8333, 0.2294], ["C", 0.5, 0.3333, 0.2294], ["C", 0.6667, 0.6667, 0.2294], ["C", 0.8333, 0.0, 0.2294], ["C", 0.6667, 0.1667, 0.2294], ["C", 0.8333, 0.5, 0.2294], ["C", 0.0, 0.8333, 0.2294], ["C", 0.0, 0.3333, 0.2294], ["H", 0.1667, 0.6667, 0.2523], ["H", 0.3333, 0.0, 0.2523], ["H", 0.1667, 0.1667, 0.2523], ["H", 0.3333, 0.5, 0.2523], ["H", 0.5, 0.8333, 0.2523], ["H", 0.5, 0.3333, 0.2523], ["H", 0.6667, 0.6667, 0.2523], ["H", 0.8333, 0.0, 0.2523], ["H", 0.6667, 0.1667, 0.2523], ["H", 0.8333, 0.5, 0.2523], ["H", 0.0, 0.8333, 0.2523], ["H", 0.0, 0.3333, 0.2523], ["O", 0.7413, 0.4654, 0.9094], ["O", 0.7021, 0.0063, 0.7417], ["O", 0.474, 0.9515, 0.7922], ["In", 0.2997, 0.3435, 0.8216], ["In", 0.6738, 0.1198, 0.8785], ["In", 0.057, 0.874, 0.7103], ["O", 0.3479, 0.7375, 0.7369], ["O", 0.6022, 0.2309, 0.7381], ["In", 0.4465, 0.1304, 0.705], ["O", 0.6618, 0.7952, 0.7983], ["O", 0.2238, 0.9697, 0.7927], ["O", 0.2212, 0.9163, 0.9092], ["In", 0.5206, 0.3399, 0.6497], ["In", 0.5431, 0.8534, 0.8246], ["O", 0.7504, 0.5507, 0.7923], ["O", 0.3385, 0.6715, 0.9652], ["O", 0.0297, 0.0333, 0.6868], ["In", 0.6532, 0.1234, 0.77], ["In", 0.317, 0.8372, 0.8808], ["O", 0.3278, 0.1732, 0.9645], ["O", 0.0027, 0.3971, 0.7306], ["O", 0.8469, 0.1106, 0.8599], ["O", 0.6336, 0.7827, 0.8599], ["O", 0.6633, 0.8244, 0.9625], ["In", 0.6734, 0.0892, 0.6583], ["O", 0.0813, 0.7111, 0.7316], ["O", 0.52, 0.9938, 0.9093], ["In", 0.9855, 0.1693, 0.9385], ["In", 0.9329, 0.6156, 0.881], ["In", 0.9277, 0.6499, 0.7641], ["O", 0.6714, 0.3408, 0.6222], ["O", 0.0019, 0.9977, 0.6245], ["O", 0.027, 0.5243, 0.9058], ["In", 0.8295, 0.3737, 0.9369], ["O", 0.1722, 0.3343, 0.9663], ["O", 0.8369, 0.1816, 0.9654], ["In", 0.0344, 0.3371, 0.7705], ["In", 0.0043, 0.3614, 0.6497], ["In", 0.3428, 0.3473, 0.9345], ["O", 0.0022, 0.5143, 0.622], ["O", 0.663, 0.3336, 0.9646], ["O", 0.0012, 0.0083, 0.9652], ["In", 0.1972, 0.1061, 0.7636], ["In", 0.3567, 0.5242, 0.6533], ["In", 0.1493, 0.5709, 0.8258], ["O", 0.7552, 0.5136, 0.7329], ["O", 0.5902, 0.2545, 0.7967], ["O", 0.5038, 0.0015, 0.6243], ["O", 0.8493, 0.6827, 0.9641], ["O", 0.4962, 0.4825, 0.8424], ["O", 0.1962, 0.438, 0.7989], ["O", 0.3659, 0.3088, 0.7781], ["O", 0.6146, 0.7099, 0.7317], ["In", 0.8115, 0.3694, 0.7074], ["In", 0.1722, 0.5925, 0.7086], ["O", 0.0956, 0.6575, 0.79], ["O", 0.5083, 0.5286, 0.9058], ["In", 0.5689, 0.3928, 0.8782], ["O", 0.6378, 0.2742, 0.6788], ["O", 0.3596, 0.6968, 0.907], ["O", 0.8469, 0.2288, 0.9096], ["O", 0.3451, 0.2046, 0.6785], ["In", 0.4167, 0.5898, 0.8728], ["In", 0.439, 0.1036, 0.8233], ["O", 0.7678, 0.5478, 0.8515], ["In", 0.8164, 0.8625, 0.6517], ["In", 0.2698, 0.8316, 0.7646], ["In", 0.0295, 0.2112, 0.7058], ["In", 0.9871, 0.6728, 0.6498], ["O", 0.5185, 0.5035, 0.6762], ["O", 0.2769, 0.1439, 0.8386], ["O", 0.4822, 0.4853, 0.6219], ["O", 0.1665, 0.847, 0.9643], ["O", 0.6974, 0.9174, 0.6781], ["O", 0.1632, 0.3583, 0.9148], ["In", 0.0373, 0.8823, 0.9336], ["In", 0.5807, 0.3884, 0.7648], ["O", 0.4221, 0.2434, 0.9085], ["In", 0.6806, 0.6121, 0.7034], ["O", 0.6617, 0.8341, 0.6222], ["O", 0.1694, 0.8303, 0.6214], ["O", 0.8358, 0.6838, 0.6232], ["O", 0.952, 0.8601, 0.7535], ["In", 0.3953, 0.0709, 0.9338], ["O", 0.1697, 0.4015, 0.6821], ["O", 0.8436, 0.2788, 0.7908], ["O", 0.4912, 0.9971, 0.9655], ["O", 0.0545, 0.1715, 0.7496], ["O", 0.9586, 0.4447, 0.8482], ["O", 0.2143, 0.4115, 0.8562], ["O", 0.8649, 0.7545, 0.904], ["O", 0.5048, 0.5016, 0.9638], ["In", 0.7072, 0.6715, 0.8272], ["O", 0.1689, 0.3502, 0.6243], ["O", 0.168, 0.8629, 0.673], ["O", 0.6216, 0.2556, 0.8548], ["O", 0.0054, 0.0419, 0.908], ["O", 0.0078, 0.4984, 0.9649], ["In", 0.1812, 0.5467, 0.9349], ["O", 0.4853, 0.978, 0.8517], ["In", 0.3382, 0.8372, 0.6507], ["In", 0.8537, 0.926, 0.8761], ["In", 0.689, 0.6062, 0.9335], ["In", 0.7779, 0.3911, 0.8223], ["O", 0.4808, 0.9772, 0.6849], ["In", 0.7629, 0.8679, 0.7591], ["In", 0.18, 0.055, 0.6528], ["O", 0.8702, 0.7385, 0.6809], ["O", 0.9861, 0.5258, 0.6795], ["O", 0.3527, 0.6887, 0.6794], ["O", 0.8373, 0.1779, 0.6245], ["O", 0.8645, 0.2239, 0.6833], ["O", 0.1255, 0.7586, 0.855], ["In", 0.5337, 0.8356, 0.71], ["In", 0.5079, 0.8411, 0.9396], ["O", 0.3408, 0.1704, 0.6221], ["In", 0.0175, 0.3232, 0.8775], ["In", 0.1164, 0.9223, 0.8323], ["O", 0.3299, 0.6675, 0.6228], ["O", 0.2681, 0.0108, 0.7337], ["O", 0.9101, 0.8661, 0.8375], ["O", 0.3492, 0.6999, 0.844]]}, "structure_after_r2scan": {"lattice_angstrom": [[9.228, 5.328, 0.0], [-9.228, 5.328, 0.0], [0.0, 0.0, 46.651]], "sites_fractional": [["Si", 0.9995, 0.5006, 0.5867], ["Si", 0.1665, 0.833, 0.5863], ["Si", 0.9979, 0.998, 0.5882], ["Si", 0.1659, 0.3346, 0.588], ["Si", 0.3328, 0.6656, 0.587], ["Si", 0.3326, 0.1667, 0.5864], ["Si", 0.497, 0.4972, 0.587], ["Si", 0.6658, 0.8344, 0.5877], ["Si", 0.499, 0.9987, 0.5881], ["Si", 0.6654, 0.333, 0.5886], ["Si", 0.8321, 0.6667, 0.5876], ["Si", 0.8317, 0.1658, 0.5875], ["C", 0.1664, 0.6664, 0.5736], ["C", 0.3336, 0.9997, 0.5739], ["C", 0.164, 0.1661, 0.5747], ["C", 0.3317, 0.4992, 0.5738], ["C", 0.4992, 0.8332, 0.5741], ["C", 0.4998, 0.3326, 0.5736], ["C", 0.6654, 0.6666, 0.5747], ["C", 0.8334, 0.0001, 0.5743], ["C", 0.6653, 0.1657, 0.5747], ["C", 0.8323, 0.5002, 0.5744], ["C", 0.999, 0.8331, 0.574], ["C", 0.9986, 0.3328, 0.5743], ["Si", 0.1666, 0.6666, 0.5333], ["Si", 0.3338, 0.9999, 0.5335], ["Si", 0.1657, 0.1665, 0.5338], ["Si", 0.3329, 0.4997, 0.5335], ["Si", 0.5, 0.8334, 0.5336], ["Si", 0.5002, 0.3331, 0.5335], ["Si", 0.6665, 0.6667, 0.5338], ["Si", 0.8336, 0.0, 0.5337], ["Si", 0.6661, 0.1663, 0.5339], ["Si", 0.8328, 0.5, 0.5337], ["Si", 0.9997, 0.8333, 0.5335], ["Si", 0.9997, 0.333, 0.5336], ["C", 0.1667, 0.5, 0.5201], ["C", 0.3333, 0.8333, 0.5201], ["C", 0.1667, 1.0, 0.5201], ["C", 0.3333, 0.3333, 0.5201], ["C", 0.5, 0.6667, 0.5201], ["C", 0.5, 0.1667, 0.5201], ["C", 0.6667, 0.5, 0.5201], ["C", 0.8333, 0.8333, 0.5201], ["C", 0.6667, 1.0, 0.5201], ["C", 0.8333, 0.3333, 0.5201], ["C", 0.0, 0.6667, 0.5201], ["C", 0.0, 0.1667, 0.5201], ["Si", 0.1667, 0.5, 0.4795], ["Si", 0.3333, 0.8333, 0.4795], ["Si", 0.1667, 1.0, 0.4795], ["Si", 0.3333, 0.3333, 0.4795], ["Si", 0.5, 0.6667, 0.4795], ["Si", 0.5, 0.1667, 0.4795], ["Si", 0.6667, 0.5, 0.4795], ["Si", 0.8333, 0.8333, 0.4795], ["Si", 0.6667, 1.0, 0.4795], ["Si", 0.8333, 0.3333, 0.4795], ["Si", 0.0, 0.6667, 0.4795], ["Si", 0.0, 0.1667, 0.4795], ["C", 0.1667, 0.6667, 0.466], ["C", 0.3333, 0.0, 0.466], ["C", 0.1667, 0.1667, 0.466], ["C", 0.3333, 0.5, 0.466], ["C", 0.5, 0.8333, 0.466], ["C", 0.5, 0.3333, 0.466], ["C", 0.6667, 0.6667, 0.466], ["C", 0.8333, 0.0, 0.466], ["C", 0.6667, 0.1667, 0.466], ["C", 0.8333, 0.5, 0.466], ["C", 0.0, 0.8333, 0.466], ["C", 0.0, 0.3333, 0.466], ["Si", 0.1667, 0.6667, 0.4255], ["Si", 0.3333, 0.0, 0.4255], ["Si", 0.1667, 0.1667, 0.4255], ["Si", 0.3333, 0.5, 0.4255], ["Si", 0.5, 0.8333, 0.4255], ["Si", 0.5, 0.3333, 0.4255], ["Si", 0.6667, 0.6667, 0.4255], ["Si", 0.8333, 0.0, 0.4255], ["Si", 0.6667, 0.1667, 0.4255], ["Si", 0.8333, 0.5, 0.4255], ["Si", 0.0, 0.8333, 0.4255], ["Si", 0.0, 0.3333, 0.4255], ["C", 1.0, 0.5, 0.4121], ["C", 0.1667, 0.8333, 0.4121], ["C", 0.0, 0.0, 0.4121], ["C", 0.1667, 0.3333, 0.4121], ["C", 0.3333, 0.6667, 0.4121], ["C", 0.3333, 0.1667, 0.4121], ["C", 0.5, 0.5, 0.4121], ["C", 0.6667, 0.8333, 0.4121], ["C", 0.5, 1.0, 0.4121], ["C", 0.6667, 0.3333, 0.4121], ["C", 0.8333, 0.6667, 0.4121], ["C", 0.8333, 0.1667, 0.4121], ["Si", 1.0, 0.5, 0.3715], ["Si", 0.1667, 0.8333, 0.3715], ["Si", 0.0, 0.0, 0.3715], ["Si", 0.1667, 0.3333, 0.3715], ["Si", 0.3333, 0.6667, 0.3715], ["Si", 0.3333, 0.1667, 0.3715], ["Si", 0.5, 0.5, 0.3715], ["Si", 0.6667, 0.8333, 0.3715], ["Si", 0.5, 1.0, 0.3715], ["Si", 0.6667, 0.3333, 0.3715], ["Si", 0.8333, 0.6667, 0.3715], ["Si", 0.8333, 0.1667, 0.3715], ["C", 0.1667, 0.6667, 0.358], ["C", 0.3333, 0.0, 0.358], ["C", 0.1667, 0.1667, 0.358], ["C", 0.3333, 0.5, 0.358], ["C", 0.5, 0.8333, 0.358], ["C", 0.5, 0.3333, 0.358], ["C", 0.6667, 0.6667, 0.358], ["C", 0.8333, 0.0, 0.358], ["C", 0.6667, 0.1667, 0.358], ["C", 0.8333, 0.5, 0.358], ["C", 0.0, 0.8333, 0.358], ["C", 0.0, 0.3333, 0.358], ["H", 0.1667, 0.6667, 0.3351], ["H", 0.3333, 0.0, 0.3351], ["H", 0.1667, 0.1667, 0.3351], ["H", 0.3333, 0.5, 0.3351], ["H", 0.5, 0.8333, 0.3351], ["H", 0.5, 0.3333, 0.3351], ["H", 0.6667, 0.6667, 0.3351], ["H", 0.8333, 0.0, 0.3351], ["H", 0.6667, 0.1667, 0.3351], ["H", 0.8333, 0.5, 0.3351], ["H", 0.0, 0.8333, 0.3351], ["H", 0.0, 0.3333, 0.3351], ["Si", 0.0004, 0.4986, 0.9999], ["Si", 0.1675, 0.8357, 0.9994], ["Si", 0.0014, 0.9992, 0.0006], ["Si", 0.1679, 0.3331, 0.0012], ["Si", 0.3319, 0.6653, 0.0008], ["Si", 0.3327, 0.1655, 0.0003], ["Si", 0.4997, 0.4984, 0.9992], ["Si", 0.6679, 0.8325, 0.9986], ["Si", 0.4989, 0.999, 0.0], ["Si", 0.6664, 0.3352, 0.9996], ["Si", 0.8362, 0.6679, 0.9996], ["Si", 0.8345, 0.1674, 0.0008], ["C", 0.166, 0.6671, 0.013], ["C", 0.334, 0.0001, 0.0135], ["C", 0.1671, 0.1661, 0.0139], ["C", 0.3349, 0.5003, 0.0136], ["C", 0.501, 0.8326, 0.0129], ["C", 0.4994, 0.333, 0.0133], ["C", 0.6673, 0.6659, 0.0123], ["C", 0.8333, 0.9991, 0.013], ["C", 0.6663, 0.1671, 0.0128], ["C", 0.8345, 0.5005, 0.0131], ["C", 0.0007, 0.8329, 0.0136], ["C", 0.0011, 0.3335, 0.014], ["Si", 0.1661, 0.6667, 0.0537], ["Si", 0.3333, 1.0, 0.0539], ["Si", 0.1667, 0.1665, 0.0541], ["Si", 0.3339, 0.5, 0.054], ["Si", 0.5004, 0.8331, 0.0537], ["Si", 0.4999, 0.3333, 0.0538], ["Si", 0.6666, 0.6664, 0.0534], ["Si", 0.833, 0.9995, 0.0537], ["Si", 0.6663, 0.1668, 0.0537], ["Si", 0.8336, 0.5002, 0.0537], ["Si", 0.0001, 0.833, 0.0539], ["Si", 0.0002, 0.3334, 0.0542], ["C", 0.1667, 0.5, 0.0673], ["C", 0.3333, 0.8333, 0.0673], ["C", 0.1667, 1.0, 0.0673], ["C", 0.3333, 0.3333, 0.0673], ["C", 0.5, 0.6667, 0.0673], ["C", 0.5, 0.1667, 0.0673], ["C", 0.6667, 0.5, 0.0673], ["C", 0.8333, 0.8333, 0.0673], ["C", 0.6667, 1.0, 0.0673], ["C", 0.8333, 0.3333, 0.0673], ["C", 0.0, 0.6667, 0.0673], ["C", 0.0, 0.1667, 0.0673], ["Si", 0.1667, 0.5, 0.1079], ["Si", 0.3333, 0.8333, 0.1079], ["Si", 0.1667, 1.0, 0.1079], ["Si", 0.3333, 0.3333, 0.1079], ["Si", 0.5, 0.6667, 0.1079], ["Si", 0.5, 0.1667, 0.1079], ["Si", 0.6667, 0.5, 0.1079], ["Si", 0.8333, 0.8333, 0.1079], ["Si", 0.6667, 1.0, 0.1079], ["Si", 0.8333, 0.3333, 0.1079], ["Si", 0.0, 0.6667, 0.1079], ["Si", 0.0, 0.1667, 0.1079], ["C", 0.1667, 0.6667, 0.1215], ["C", 0.3333, 0.0, 0.1215], ["C", 0.1667, 0.1667, 0.1215], ["C", 0.3333, 0.5, 0.1215], ["C", 0.5, 0.8333, 0.1215], ["C", 0.5, 0.3333, 0.1215], ["C", 0.6667, 0.6667, 0.1215], ["C", 0.8333, 0.0, 0.1215], ["C", 0.6667, 0.1667, 0.1215], ["C", 0.8333, 0.5, 0.1215], ["C", 0.0, 0.8333, 0.1215], ["C", 0.0, 0.3333, 0.1215], ["Si", 0.1667, 0.6667, 0.1619], ["Si", 0.3333, 0.0, 0.1619], ["Si", 0.1667, 0.1667, 0.1619], ["Si", 0.3333, 0.5, 0.1619], ["Si", 0.5, 0.8333, 0.1619], ["Si", 0.5, 0.3333, 0.1619], ["Si", 0.6667, 0.6667, 0.1619], ["Si", 0.8333, 0.0, 0.1619], ["Si", 0.6667, 0.1667, 0.1619], ["Si", 0.8333, 0.5, 0.1619], ["Si", 0.0, 0.8333, 0.1619], ["Si", 0.0, 0.3333, 0.1619], ["C", 1.0, 0.5, 0.1753], ["C", 0.1667, 0.8333, 0.1753], ["C", 0.0, 0.0, 0.1753], ["C", 0.1667, 0.3333, 0.1753], ["C", 0.3333, 0.6667, 0.1753], ["C", 0.3333, 0.1667, 0.1753], ["C", 0.5, 0.5, 0.1753], ["C", 0.6667, 0.8333, 0.1753], ["C", 0.5, 1.0, 0.1753], ["C", 0.6667, 0.3333, 0.1753], ["C", 0.8333, 0.6667, 0.1753], ["C", 0.8333, 0.1667, 0.1753], ["Si", 1.0, 0.5, 0.2159], ["Si", 0.1667, 0.8333, 0.2159], ["Si", 0.0, 0.0, 0.2159], ["Si", 0.1667, 0.3333, 0.2159], ["Si", 0.3333, 0.6667, 0.2159], ["Si", 0.3333, 0.1667, 0.2159], ["Si", 0.5, 0.5, 0.2159], ["Si", 0.6667, 0.8333, 0.2159], ["Si", 0.5, 1.0, 0.2159], ["Si", 0.6667, 0.3333, 0.2159], ["Si", 0.8333, 0.6667, 0.2159], ["Si", 0.8333, 0.1667, 0.2159], ["C", 0.1667, 0.6667, 0.2294], ["C", 0.3333, 0.0, 0.2294], ["C", 0.1667, 0.1667, 0.2294], ["C", 0.3333, 0.5, 0.2294], ["C", 0.5, 0.8333, 0.2294], ["C", 0.5, 0.3333, 0.2294], ["C", 0.6667, 0.6667, 0.2294], ["C", 0.8333, 0.0, 0.2294], ["C", 0.6667, 0.1667, 0.2294], ["C", 0.8333, 0.5, 0.2294], ["C", 0.0, 0.8333, 0.2294], ["C", 0.0, 0.3333, 0.2294], ["H", 0.1667, 0.6667, 0.2523], ["H", 0.3333, 0.0, 0.2523], ["H", 0.1667, 0.1667, 0.2523], ["H", 0.3333, 0.5, 0.2523], ["H", 0.5, 0.8333, 0.2523], ["H", 0.5, 0.3333, 0.2523], ["H", 0.6667, 0.6667, 0.2523], ["H", 0.8333, 0.0, 0.2523], ["H", 0.6667, 0.1667, 0.2523], ["H", 0.8333, 0.5, 0.2523], ["H", 0.0, 0.8333, 0.2523], ["H", 0.0, 0.3333, 0.2523], ["O", 0.7295, 0.4089, 0.9088], ["O", 0.6832, 0.9468, 0.7421], ["O", 0.46, 0.901, 0.7919], ["In", 0.2863, 0.2932, 0.822], ["In", 0.6537, 0.0674, 0.879], ["In", 0.0411, 0.8315, 0.7104], ["O", 0.3366, 0.6905, 0.7364], ["O", 0.5975, 0.182, 0.738], ["In", 0.4447, 0.1012, 0.7044], ["O", 0.638, 0.7318, 0.7983], ["O", 0.2061, 0.9184, 0.7919], ["O", 0.1887, 0.8589, 0.9084], ["In", 0.5013, 0.3199, 0.6489], ["In", 0.5249, 0.7989, 0.8245], ["O", 0.7426, 0.5023, 0.7944], ["O", 0.3277, 0.6615, 0.9653], ["O", 0.015, 0.9892, 0.6851], ["In", 0.6435, 0.0717, 0.77], ["In", 0.2988, 0.7862, 0.8819], ["O", 0.3287, 0.1616, 0.965], ["O", 0.9881, 0.3521, 0.7302], ["O", 0.8264, 0.0569, 0.8602], ["O", 0.616, 0.7299, 0.8599], ["O", 0.6689, 0.8313, 0.9631], ["In", 0.6715, 0.0191, 0.6527], ["O", 0.0712, 0.6715, 0.7321], ["O", 0.4902, 0.9465, 0.9086], ["In", 0.9679, 0.1295, 0.9383], ["In", 0.9211, 0.5673, 0.8822], ["In", 0.9189, 0.6087, 0.7654], ["O", 0.6657, 0.3347, 0.6233], ["O", 0.9937, 0.9876, 0.6242], ["O", 0.0192, 0.4731, 0.9055], ["In", 0.8226, 0.332, 0.9383], ["O", 0.1721, 0.3341, 0.966], ["O", 0.839, 0.174, 0.9656], ["In", 0.024, 0.2895, 0.7696], ["In", 0.9884, 0.3349, 0.6493], ["In", 0.3346, 0.3146, 0.935], ["O", 0.0023, 0.5024, 0.6222], ["O", 0.6693, 0.3467, 0.9645], ["O", 0.0043, 0.9963, 0.9655], ["In", 0.188, 0.062, 0.7628], ["In", 0.3394, 0.503, 0.651], ["In", 0.1355, 0.518, 0.8258], ["O", 0.7478, 0.4728, 0.7367], ["O", 0.5796, 0.2018, 0.7968], ["O", 0.4968, 0.9906, 0.624], ["O", 0.8447, 0.6747, 0.9641], ["O", 0.4806, 0.4299, 0.843], ["O", 0.1834, 0.3855, 0.7986], ["O", 0.359, 0.2599, 0.7787], ["O", 0.5993, 0.6522, 0.7289], ["In", 0.7992, 0.3286, 0.7083], ["In", 0.1577, 0.5508, 0.7082], ["O", 0.0875, 0.6079, 0.7897], ["O", 0.5003, 0.4783, 0.9058], ["In", 0.5521, 0.3385, 0.8791], ["O", 0.6251, 0.3214, 0.687], ["O", 0.3487, 0.6486, 0.9076], ["O", 0.8254, 0.1788, 0.9097], ["O", 0.3345, 0.1537, 0.6765], ["In", 0.4007, 0.538, 0.8739], ["In", 0.4242, 0.0522, 0.8231], ["O", 0.7539, 0.4952, 0.8526], ["In", 0.8137, 0.8236, 0.6518], ["In", 0.2587, 0.7856, 0.7639], ["In", 0.0104, 0.1677, 0.7034], ["In", 0.9724, 0.6379, 0.6508], ["O", 0.4789, 0.4687, 0.6763], ["O", 0.2596, 0.0905, 0.8377], ["O", 0.4853, 0.485, 0.6217], ["O", 0.1704, 0.8489, 0.9644], ["O", 0.6896, 0.8666, 0.679], ["O", 0.146, 0.3049, 0.9144], ["In", 0.0095, 0.8387, 0.9348], ["In", 0.5746, 0.3411, 0.7659], ["O", 0.3975, 0.1916, 0.9086], ["In", 0.6544, 0.5346, 0.7018], ["O", 0.6715, 0.8462, 0.6228], ["O", 0.1674, 0.8326, 0.6218], ["O", 0.836, 0.6737, 0.6233], ["O", 0.9387, 0.817, 0.7541], ["In", 0.3541, 0.0172, 0.9354], ["O", 0.1499, 0.3638, 0.6816], ["O", 0.8336, 0.2282, 0.7905], ["O", 0.4913, 0.9884, 0.9648], ["O", 0.0545, 0.1353, 0.7469], ["O", 0.9447, 0.3912, 0.8479], ["O", 0.1979, 0.3585, 0.8563], ["O", 0.8463, 0.6985, 0.9041], ["O", 0.4969, 0.4912, 0.9635], ["In", 0.6909, 0.6172, 0.8284], ["O", 0.1634, 0.3438, 0.6235], ["O", 0.152, 0.8185, 0.6737], ["O", 0.6025, 0.2023, 0.8547], ["O", 0.9719, 0.9865, 0.9088], ["O", 0.0011, 0.4904, 0.9644], ["In", 0.1728, 0.5044, 0.9369], ["O", 0.4664, 0.9234, 0.8513], ["In", 0.3307, 0.8203, 0.6506], ["In", 0.8309, 0.8698, 0.8765], ["In", 0.679, 0.5403, 0.9359], ["In", 0.7639, 0.3401, 0.823], ["O", 0.4919, 0.9578, 0.6831], ["In", 0.7354, 0.7994, 0.7584], ["In", 0.1703, 0.0153, 0.6499], ["O", 0.8511, 0.6888, 0.6822], ["O", 0.9702, 0.4861, 0.6799], ["O", 0.3344, 0.6611, 0.6787], ["O", 0.8329, 0.1668, 0.6231], ["O", 0.8363, 0.1799, 0.6817], ["O", 0.1106, 0.7058, 0.8545], ["In", 0.5209, 0.7864, 0.709], ["In", 0.4991, 0.8157, 0.9408], ["O", 0.3301, 0.1655, 0.6213], ["In", 0.0004, 0.2718, 0.8779], ["In", 0.0995, 0.8688, 0.832], ["O", 0.3313, 0.6631, 0.6223], ["O", 0.2615, 0.9718, 0.7326], ["O", 0.8936, 0.8146, 0.8378], ["O", 0.3341, 0.6447, 0.8439]]}, "definitions": "The barrier for holes is the channel's valence edge less the insulator's, and that for electrons is the insulator's conduction edge less the channel's. By our own rule, the glass's valence edge passes over one filled level for every 20 anions, which in oxides usually puts it 0.2 to 0.7 eV under the highest, and with nitrogen can put it further. Its conduction edge passes over up to as many empty levels that are spread over fewer than ten atoms.", "notes_on_the_results": {"known_limit": "Against 12 measured cases on GaN and SiC, ten of this method's conduction edges were within about 0.8 eV, as often high as low. MgO's was about 3 eV too low, and that of an oxide of Al and Ti 1.5 eV too high. So a change in the barrier for electrons between insulators was no better than predicting none. "}, "run_times": ["r²SCAN and HSE06 on the channel's crystal (8 atoms): 8 s on 16 vCPUs (Intel Xeon).", "melt, quench and vibrations of the glass with PET-MAD, 6 runs (115 atoms): 1,498 to 3,510 s each on 4 vCPUs (AMD EPYC, Intel Xeon).", "r²SCAN relaxation of the glass in the DFT code, 6 runs (115 atoms): 99 to 531 s each on 16 vCPUs (AMD EPYC, Intel Xeon).", "levels of the glass in the DFT code, once with HSE06 and twice with dielectric-dependent PBE0, 6 runs (115 atoms): 359 to 813 s each on 16 vCPUs (AMD EPYC, Intel Xeon).", "melt and quench of the insulator on the channel with PET-MAD, 10 runs (290 atoms): 817 to 3,696 s each on 16 vCPUs (AMD EPYC, Intel Xeon).", "r²SCAN relaxation of the stack in the DFT code, 10 runs (386 atoms): 225 to 794 s each on 16 vCPUs (AMD EPYC, Intel Xeon)."]}